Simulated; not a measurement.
{"formula": "Sr2ZnSn2OS6", "space_group": "P-42_1m", "property": "relaxed structure and ground state", "method": {"name": "revPBE+D3", "program": "dft", "in_general": "The crystal is relaxed with density functional theory in a plane-wave PAW code, using revPBE+D3, with spin. That is revPBE, a GGA functional, with the D3(BJ) correction for dispersion forces. DFT starts from a learned potential's guess (PET-MAD or PET-OMat) where that lies near the starting structure, and from the starting structure too where the guess goes far. A few collinear magnetic orders are tried wherever a moment survives, and the relaxation keeps the starting symmetry unless such an order lowers it. All this is at 0 K, for perfectly ordered crystals, without zero-point energy, spin–orbit coupling or a Hubbard U."}, "structure": {"cell": {"a": 9.613, "c": 6.301}, "sites": [["Sr", "4e", 0.1563, 0.6563, 0.4912], ["Zn", "2a", 0, 0, 0], ["Sn", "4e", 0.3646, 0.8646, 0.93], ["O", "2c", 0, 0.5, 0.2147], ["S", "4e", 0.3649, 0.8649, 0.3012], ["S", "8f", 0.064, 0.1603, 0.2569]], "relaxed_in": "revPBE+D3", "starting_structure": "a measured one from the Crystallography Open Database", "before_relaxation": {"space_group": "P-42_1m", "cell": {"a": 9.664, "c": 6.33}, "sites": [["Sr", "4e", 0.1571, 0.6571, 0.4916], ["Zn", "2a", 0, 0, 0], ["Sn", "4e", 0.3664, 0.8664, 0.9294], ["O", "2c", 0, 0.5, 0.2106], ["S", "4e", 0.366, 0.866, 0.296], ["S", "8f", 0.0637, 0.1642, 0.2521]]}}, "values": {"volume_Å3_per_atom": 24.26, "density_g_per_cm3": 3.92, "formation_energy_eV_per_atom": -1.264, "band_gap_eV": 2.01, "least_direct_gap_eV": 2.02, "magnetic_order": "none"}, "measured": ["The calculation began from the structure of COD 1566786 (Cheng et al., Chemical Science, 2022, doi:10.1039/D2SC00099G)."], "notes_on_the_results": {"notes": ["Relaxed Sr₂ZnSn₂OS₆: space group P-42_1m, 24 atoms in the primitive cell, 24.26 Å³ per atom, 3.92 g/cm³", "Neighbours: Sr has 1 O at 2.75 Å and 7 S at 3.08 to 3.13 Å. Zn has 4 S at 2.32 Å [ZnS₄ tetrahedron, angles 91 to 119°]. Sn has 1 O at 2.05 Å and 3 S (1 at 2.34 and 2 at 2.39 Å) [SnOS₃ tetrahedron, angles 97 to 120°]. O has 2 Sn at 2.05 Å (127° apart) and 2 Sr at 2.75 Å. S1 has 1 Sn at 2.34 Å and 3 Sr (1 at 3.08 and 2 at 3.10 Å). S2 has 1 Zn at 2.32 Å, 1 Sn at 2.39 Å (Zn–S–Sn 106°) and 2 Sr at 3.12 and 3.13 Å. The shortest Sn–Sn distance is 3.68 Å, Zn–Sn 3.76 Å and Sr–Sn 3.87 Å.", "Formation energy: −1.264 eV per atom, from fcc Sr (space group Fm-3m), hcp Zn (space group P6_3/mmc), white Sn (space group I4_1/amd; revPBE+D3 puts this form 96 meV per atom lower than grey Sn), O₂ molecules and orthorhombic S₈ (space group Fddd).", "Magnetism: no moments survive from a start with parallel spins.", "Band gap (revPBE+D3): 2.01 eV, indirect, from M to Γ. The least direct gap is 2.02 eV, at Γ."]}, "run_times": {"this_calculation": ["The learned potential PET-MAD, first guess at the structure, which DFT may not use (24 atoms): 14 s on 4 vCPUs (AMD EPYC).", "revPBE+D3 single point, 2 runs (24 atoms): 17 s (16 k-points, spin-polarised) and 25 s (72 k-points) on 4 vCPUs (AMD EPYC).", "revPBE+D3 relaxation (24 atoms, 16 k-points, 6 steps): 25 s on 4 vCPUs (AMD EPYC).", "revPBE+D3 single point with band energies (24 atoms, 16 k-points, bands at 37 k-points): 13 s on 16 vCPUs (AMD EPYC).", "revPBE+D3 single point with band energies (24 atoms, 16 k-points, bands at 13 k-points): 24 s on 4 vCPUs (AMD EPYC).", "s-dftd3, D3 dispersion energies at several volumes (24 atoms): 1 s on 4 vCPUs (AMD EPYC).", "Together these used 11 vCPU-minutes."]}}